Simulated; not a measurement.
{"formula": "TiNbO4", "space_group": "Cm", "property": "surface energy and work function", "of": {"face": "(0 0 1)", "terminations": ["TiO, with 2 O at 0.19 Å beneath it as cut", "Nb, with O at 1.05 Å beneath it as cut"]}, "method": {"name": "r²SCAN on a slab", "program": "dft", "known_error": "In our r²SCAN tests on four faces of Fe and Ni, work functions were 0.25 to 1.0 eV too low, and Fe's mean surface energy matched measurement; other magnets' are untested."}, "notes": ["The slab was started in the crystal's magnetic order, and no other was tried at the face.", "The surface stress is rough: in our test on one face of a metal, it went from 0.8 to 1.9 N/m with the mesh and the thickness.", "The moments are sizes, for each element's outermost atoms, however deep those lie. Each is within a sphere whose radius is about 0.4 of its atom's shortest bond, so a change in that bond at the face changes the value by that alone.", "The cut breaks 10.0 Nb–O (1.92 to 2.08 Å) and 6.6 Ti–O (1.93 to 1.99 Å) bonds per nm², for the two new faces together.", "The slab's two sides differ, so its energy and stress are their means, and any pair of numbers is in the order of the terminations.", "The slab's atoms weren't shaken in DFT, so any distortion that orders the orbitals at the face may have been missed. In our tests with a U on six faces whose ions have a choice of orbitals, shaking lowered two surface energies, by 12 and 23%.", "The slab is bare and stoichiometric. A learned potential (PET-OMat) chose its cut and starting positions, from which r²SCAN relaxed it, with its middle held. A reconstruction may have been missed, and no other thickness was tried.", "The remaining notes are on the crystal's structure and ground state.", "Without a U, r²SCAN can turn an insulating oxide or halide with moments into a metal.", "r²SCAN can give a metal moments that are too large, or that the real one lacks, and can choose the wrong order."], "caution": "Some of these results are doubtful; see the notes after them.", "structure": {"cell": {"a": 8.993, "b": 6.694, "c": 7.334, "beta": 114.33}, "sites": [["Ti", "2a", 0, 0, 0], ["Ti", "2a", 0.0275, 0, 0.5329], ["Ti", "2a", 0.3323, 0, 0.8425], ["Nb", "2a", 0.3523, 0, 0.3507], ["Nb", "2a", 0.6706, 0, 0.6633], ["Nb", "2a", 0.6818, 0, 0.1677], ["O", "2a", 0.1077, 0, 0.8204], ["O", "2a", 0.2431, 0, 0.5444], ["O", "2a", 0.4426, 0, 0.1485], ["O", "2a", 0.5758, 0, 0.8786], ["O", "2a", 0.7692, 0, 0.4757], ["O", "2a", 0.9045, 0, 0.2134], ["O", "4b", -0.0023, 0.2838, 0.51], ["O", "4b", 0.1673, 0.2002, 0.1762], ["O", "4b", 0.3455, 0.2981, 0.8513]], "relaxed_in": "r²SCAN", "starting_structure": "a calculated one from the Alexandria database", "slab": {"atoms": 36, "thickness_A": 13.4, "surface_cell": {"a": 5.61, "b": 5.61, "gamma": 106.7}}}, "values": {"mean_surface_energy_J_per_m2": 1.42, "work_function_eV": [5.36, 3.03], "mean_tensile_surface_stress_averaged_over_directions_N_per_m": 0.6, "outer_atoms_move_out_from_slab_middle_A": [{"O": -0.02, "Ti": -0.4}, {"Nb": -0.61}], "moment_within_spheres_of_topmost_atoms_μB": [{"Ti": 0.0}, {"Ti": 0.0}], "their_moment_within_spheres_in_the_crystal_μB": [{"Ti": 0.24}, {"Ti": 0.38}]}, "ground_state": {"method": "r²SCAN", "program": "dft", "energy_above_hull_meV_per_atom": 22, "magnetic_order": "antiferromagnetic"}, "notes_on_the_results": {"notes": ["In r²SCAN+U (U = 1.4 eV on Ti) the crystal has a gap of 0.15 eV. Here it's relaxed and cut without the U, which our slabs keep only for closed shells, or for magnets with a clear gap. The slab's d or f electrons may still have settled in other orbitals than the crystal's, which isn't checked directly.", "Another cut of this face gives 1.28 J/m², as the mean of its two sides.", "Another cut of this face gives 1.35 J/m², as the mean of its two sides."]}, "run_times": {"this_property": ["The learned potential PET-OMat, first guess at the structure, which DFT may not use (36 atoms): 14 s on 4 vCPUs (AMD EPYC).", "The learned potential PET-OMat, screening and relaxations of candidate slabs, 5 runs: from 16 s (at most 96 atoms) to 14 min (at most 171 atoms, 10 faces) on 16 vCPUs (AMD EPYC), summing to 33 min.", "r²SCAN relaxation in a fixed cell (144 atoms, 15 k-points, spin-polarised, cell with vacuum, 8 steps): 5.5 min on 32 vCPUs (Intel Xeon).", "r²SCAN relaxation in a fixed cell, 6 runs (spin-polarised, cell with vacuum): from 4.7 min (36 atoms, 49 k-points, 11 steps) to 36 min (108 atoms, 21 k-points, 16 steps) on 16 vCPUs (Intel Xeon), summing to 97 min.", "r²SCAN single point, 2 runs (spin-polarised): 4.3 min (72 atoms, 250 k-points) and 9.7 min (144 atoms, 28 k-points, cell with vacuum) on 32 vCPUs (Intel Xeon).", "r²SCAN single point, 9 runs (spin-polarised): from 3.6 min (36 atoms, 500 k-points) to 26 min (108 atoms, 40 k-points, cell with vacuum) on 16 vCPUs (Intel Xeon), summing to 93 min.", "Together these used 70 vCPU-hours.", "These runs were for 6 cuts of its faces together."]}}